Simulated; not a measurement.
{"material": "amorphous Ta₅₉Mg₃₀Hf₁₁ oxide", "family": "amorphous high-κ oxides", "design": {"base": "Ta", "second": "Hf", "second_percent": 11, "third": "Mg", "third_percent": 30, "fourth": null, "fourth_percent": 0, "nitrogen": 0}, "nominal_atomic_percent": {"Hf": 3.67, "Mg": 10.02, "O": 66.61, "Ta": 19.7}, "method": "One cell of this glass, which learned potentials quenched from the melt and DFT then relaxed. One cell's values scatter about the glass's. Springs kept the hot anions from pairing. So fast a quench leaves more disorder than a real glass has, and the composition may really crystallise or unmix. VASP then calculated the cells in r²SCAN+rVV10 at one k-point, without spin. A cell counts as relaxed if no force is over 0.15 eV/Å. A learned potential proposes how the ions follow a strain or a field, and directions in which it slides are pinned. That can leave one cell's modulus a fifth too high. The moduli are Voigt's averages, an upper bound. Neighbours are counted within 1.32 times the cation's usual distance to its three nearest anions, and their means are over the cations. The mean bond length averages each kind of bond's median. The formation energy is from the elements' crystals and molecules, whose runs had their own cutoff and k-meshes, with no correction. The electrons' responses are plain r²SCAN's. The spectrum is of independent electrons on a finer mesh, with the empty bands raised by HSE06's shift. Tauc's line is fitted where α is 30,000 to 200,000 per cm, and no gap is given where it ends well below the cells' lowest transitions. The index is at 633 nm, from ε∞ in a finite field, with that spectrum's dispersion.", "check_against_measurements": {"summary": "Against measurements on dense films and bulk glasses of oxides and oxynitrides, this method's mean error, and its root-mean-square error in a change, were: density 1% low and 5% (45 cases); Young's modulus 18% low and 21% (29 cases); index 1% high and 3% (34 cases); dielectric constant κ 3% low and 37% (76 cases); Tauc gap 13% low and 23% (31 cases, and 1 with no value). Over amorphous materials of all sorts, they were 1% high and 2% for 50 bond lengths, and 1% high and 13% for 53 coordination numbers. No formation energy or thermal conductivity was compared.", "properties": {"density": {"bar": "met", "least_change_taken_as_resolved": "12%"}, "Young's modulus": {"bar": "missed, with an error in a change of 21% (23% among films), against a bar of 11% and 64% for predicting no change", "least_change_taken_as_resolved": "26%"}, "refractive index": {"bar": "missed, with an error in a change of 4.1% among films, against a bar of 3.5% and 19% for predicting no change", "least_change_taken_as_resolved": "7%"}, "dielectric constant κ": {"bar": "missed, with an error in a change of 37% (45% among films), against a bar of 15% and 90% for predicting no change", "least_change_taken_as_resolved": "57%"}, "Tauc gap": {"bar": "missed, with an error in a change of 23%, against a bar of 9% and 39% for predicting no change", "least_change_taken_as_resolved": "26%"}, "mean bond length": {"bar": "missed, with an error in a change of 2.7% among films, against a bar of 2% and 22% for predicting no change", "least_change_taken_as_resolved": "4%"}, "mean coordination number": {"bar": "missed, with an error in a change of 13% (15% among films), against a bar of 10% and 69% for predicting no change", "least_change_taken_as_resolved": "17%"}}}, "atoms_in_the_cell": {"Hf": 4, "Mg": 10, "O": 68, "Ta": 20}, "density_g_per_cm3": 7.4, "youngs_modulus_gpa": 98.457, "mean_coordination": 5.824, "mean_bond_length_angstrom": 2.026, "formation_energy_ev_per_atom": -3.117, "static_dielectric_constant": 16.784, "refractive_index": 2.033, "tauc_gap_ev": 4.73, "bulk_modulus_gpa": 92.886, "shear_modulus_gpa": 37.2, "electronic_dielectric_constant": 3.986, "hse06_gap_between_levels_at_gamma_ev": 4.568, "failures": [], "structure_from_the_learned_potential": {"cubic_cell_side_angstrom": 10.891, "positions_angstrom": {"Hf": [[2.52, 5.899, 9.121], [1.335, 3.805, 6.983], [6.135, 6.143, 0.022], [4.461, 1.227, 2.338]], "Mg": [[2.005, 0.795, 8.342], [7.122, 0.32, 4.753], [1.208, 9.2, 6.427], [2.849, 6.338, 6.05], [2.798, 8.876, 3.814], [8.226, 1.353, 2.445], [6.397, 10.697, 7.383], [9.765, 0.491, 9.496], [10.227, 6.292, 7.6], [7.1, 2.711, 9.757]], "O": [[5.701, 2.73, 3.114], [10.25, 4.697, 10.887], [0.574, 1.945, 3.3], [9.615, 9.451, 9.494], [3.572, 2.995, 1.533], [4.324, 4.535, 9.464], [9.041, 2.254, 9.963], [1.363, 5.706, 2.683], [2.307, 9.246, 0.221], [6.541, 0.308, 2.669], [9.902, 7.759, 3.91], [4.409, 9.657, 2.649], [4.153, 0.335, 7.908], [5.989, 6.147, 8.667], [3.333, 4.678, 7.169], [0.28, 1.63, 8.646], [10.385, 4.212, 8.071], [5.797, 8.747, 7.105], [1.506, 7.545, 4.985], [5.066, 3.325, 5.885], [0.952, 2.61, 0.406], [4.772, 10.857, 0.641], [8.123, 10.357, 6.511], [5.799, 8.091, 1.247], [7.285, 4.683, 4.258], [8.472, 9.682, 3.818], [1.192, 7.274, 9.754], [10.365, 8.234, 6.814], [6.489, 3.397, 8.06], [3.23, 7.495, 2.046], [7.941, 7.547, 5.783], [5.702, 5.845, 6.039], [9.912, 0.268, 2.195], [8.095, 9.219, 1.402], [6.848, 8.121, 9.819], [2.466, 2.001, 6.76], [0.92, 9.396, 2.877], [6.112, 9.449, 4.579], [8.613, 1.58, 4.389], [3.625, 1.376, 4.115], [7.991, 6.6, 0.846], [6.634, 0.634, 9.15], [6.812, 7.289, 3.584], [2.57, 5.071, 0.304], [10.348, 8.276, 0.768], [1.275, 5.918, 7.508], [4.056, 7.607, 4.907], [0.334, 10.88, 10.88], [2.978, 1.479, 9.882], [3.566, 7.252, 7.82], [10.836, 2.603, 5.983], [10.704, 10.466, 5.389], [9.473, 5.548, 2.851], [2.813, 10.11, 5.602], [5.193, 2.377, 10.478], [8.651, 3.064, 1.799], [5.09, 5.423, 1.516], [1.804, 3.843, 9.156], [3.851, 4.999, 3.783], [1.404, 4.845, 5.203], [9.215, 6.792, 9.223], [4.212, 7.146, 10.386], [1.357, 9.797, 8.382], [5.638, 0.747, 5.886], [2.519, 0.602, 1.816], [7.265, 4.433, 10.812], [9.777, 5.708, 5.499], [4.578, 9.466, 9.694]], "Ta": [[5.807, 7.759, 5.375], [8.377, 6.182, 4.29], [10.679, 3.2, 9.617], [4.058, 8.933, 0.808], [10.052, 9.213, 2.451], [3.243, 5.638, 2.011], [5.108, 7.905, 8.693], [9.165, 9.087, 5.678], [0.76, 9.064, 10.018], [0.484, 6.156, 4.244], [3.325, 3.232, 10.584], [3.746, 0.836, 5.886], [5.443, 4.097, 4.29], [6.613, 9.207, 2.631], [4.833, 0.616, 9.688], [8.659, 8.019, 10.404], [5.254, 4.601, 7.569], [0.825, 1.106, 1.504], [8.808, 4.726, 1.104], [10.426, 1.382, 4.734]]}}, "structure_relaxed_by_dft": {"cubic_cell_side_angstrom": 10.832, "positions_angstrom": {"Hf": [[2.495, 5.852, 9.036], [1.303, 3.755, 6.906], [6.089, 6.087, 0.072], [4.538, 1.326, 2.18]], "Mg": [[2.002, 0.797, 8.22], [7.112, 0.318, 4.726], [1.255, 9.114, 6.386], [2.859, 6.237, 5.946], [2.786, 8.801, 3.79], [8.163, 1.372, 2.416], [6.348, 10.716, 7.397], [9.703, 0.497, 9.4], [10.162, 6.261, 7.544], [6.995, 2.645, 9.844]], "O": [[5.71, 2.824, 2.998], [10.23, 4.701, 10.801], [0.671, 1.996, 3.257], [9.545, 9.411, 9.423], [3.376, 3.282, 1.666], [4.262, 4.388, 9.452], [8.961, 2.238, 9.911], [1.327, 5.613, 2.643], [2.262, 9.226, 0.245], [6.482, 0.347, 2.649], [9.878, 7.757, 3.901], [4.397, 9.484, 2.659], [4.167, 0.346, 7.848], [5.94, 6.051, 8.645], [3.322, 4.612, 7.133], [0.28, 1.633, 8.565], [10.263, 4.197, 7.976], [5.778, 8.722, 7.086], [1.514, 7.497, 4.923], [5.078, 3.275, 5.837], [1.012, 2.63, 0.36], [4.813, 10.641, 0.674], [8.086, 10.317, 6.549], [5.792, 7.99, 1.219], [7.312, 4.648, 4.184], [8.411, 9.654, 3.821], [1.179, 7.253, 9.634], [10.344, 8.191, 6.792], [6.355, 3.258, 8.124], [3.19, 7.352, 2.014], [7.908, 7.525, 5.758], [5.728, 5.776, 5.979], [9.884, 0.33, 2.296], [8.059, 9.214, 1.392], [6.788, 8.088, 9.739], [2.463, 1.995, 6.663], [0.946, 9.425, 2.823], [6.064, 9.412, 4.55], [8.551, 1.605, 4.348], [3.726, 1.371, 4.002], [7.965, 6.565, 0.847], [6.543, 0.67, 9.206], [6.772, 7.265, 3.558], [2.489, 5.111, 0.237], [10.299, 8.242, 0.762], [1.261, 5.867, 7.423], [4.04, 7.567, 4.905], [0.269, 0.016, 0.015], [2.951, 1.488, 9.764], [3.572, 7.162, 7.727], [10.756, 2.56, 5.909], [10.656, 10.413, 5.33], [9.481, 5.57, 2.833], [2.816, 10.074, 5.54], [5.035, 2.228, 0.012], [8.762, 3.036, 1.796], [5.081, 5.397, 1.59], [1.741, 3.826, 9.068], [3.809, 5.001, 3.877], [1.404, 4.785, 5.149], [9.144, 6.753, 9.163], [4.188, 7.058, 10.323], [1.356, 9.766, 8.325], [5.657, 0.759, 5.85], [2.61, 0.715, 1.685], [7.217, 4.37, 0.006], [9.732, 5.682, 5.473], [4.434, 9.382, 9.613]], "Ta": [[5.784, 7.739, 5.379], [8.335, 6.187, 4.261], [10.576, 3.207, 9.519], [3.993, 8.754, 0.835], [9.997, 9.196, 2.446], [3.191, 5.426, 2.031], [5.078, 7.849, 8.652], [9.14, 9.073, 5.681], [0.747, 9.026, 9.961], [0.469, 6.104, 4.206], [3.164, 3.234, 10.59], [3.771, 0.86, 5.787], [5.448, 4.124, 4.266], [6.529, 9.159, 2.608], [4.73, 0.555, 9.701], [8.6, 7.987, 10.351], [5.222, 4.526, 7.538], [0.863, 1.132, 1.495], [8.814, 4.712, 1.116], [10.37, 1.369, 4.618]]}}, "run_times": ["melt and quench on the learned potential PET-MAD-S 1.6 (with VASP's single points, to correct its pressure), 6 runs (99 to 102 atoms): 6,328 to 6,879 s each on 4 vCPUs (AMD EPYC).", "r²SCAN+rVV10 relaxation in VASP, 6 runs (99 to 102 atoms): 369 to 1,044 s each on 16 vCPUs (AMD EPYC, Intel Xeon).", "r²SCAN response to a field in VASP, 4 runs (99 to 102 atoms): 962 to 2,348 s each on 16 vCPUs (AMD EPYC, Intel Xeon).", "r²SCAN+rVV10 force constants in VASP, 4 runs (99 to 102 atoms): 459 to 728 s each on 16 vCPUs (AMD EPYC, Intel Xeon).", "r²SCAN+rVV10 elastic constants in VASP, 6 runs (99 to 102 atoms): 876 to 1,865 s each on 16 vCPUs (AMD EPYC, Intel Xeon).", "HSE06 levels in VASP, 4 runs (99 to 102 atoms): 132 to 321 s each on 16 vCPUs (AMD EPYC, Intel Xeon).", "r²SCAN optical spectrum in VASP, 4 runs (99 to 102 atoms): 277 to 800 s each on 16 vCPUs (AMD EPYC, Intel Xeon)."]}